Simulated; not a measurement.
{"material": "amorphous Hf₀.₉Ba₀.₁O₁.₉ on Si", "family": "amorphous insulators on silicon, germanium and other cubic channels", "design": {"channel": "Si", "host": "Hf", "guest": "Ba", "share": 0.1, "nitrogen": 0}, "what": "one cell of amorphous Hf₀.₉Ba₀.₁O₁.₉", "formula": "Ba3Hf31O65", "method": "Quenched from the melt with the learned potential PET-MAD, which also gave the vibrations, and relaxed with its cell in r²SCAN (our DFT code). The gap with vibrations is from one snapshot, so its difference from the gap at rest is noisy. A gap is at Γ. It passes over one filled level for every 20 anions, and up to as many empty ones that are spread over fewer than ten atoms. The optical permittivity is from r²SCAN in VASP.", "check_against_measurements": {"summary": "This method failed its check, against internal photoemission from one group on 12 channels and photoemission from seven groups on silicon. Between channels, a change in the insulator's conduction edge over the channel's valence edge was 0.68 eV off (root mean square), where 0.5 was allowed and predicting no change gives 0.70. A change of insulator was 0.69 eV off for electrons, against 0.64, and 0.87 for holes, against 0.92. Without silica, both were about twice as far off as predicting no change. Against internal photoemission, the conduction edges of insulators other than silica lay 0.5 eV too low on silicon, on average, and 0.5 eV too high on germanium. Barriers for holes were 0.7 eV too high on average, and Al₂O₃'s and HfO₂'s on silicon 0.9 to 2.3 eV too high. Nine of the alloy channels weren't compared, SiGe among them. The channel's gap, which the barrier for electrons subtracts, is unchecked, as are the density, the permittivity and the bonds.", "properties": {}}, "caveats": ["By our own rule, a cell is partly crystallised if its cations' strongest Bragg peak is over half a perfect crystal's. Glassy ones have 0.15 to 0.4 of it, and some lie between.", "The hybrid's gaps of these glasses can miss those of real films by about 2 eV either way. Silica's is 9.9 eV against a measured 8.9 (Afanas'ev and Stesmans, 2000)."], "quench_ps": 13.8, "partly_crystallised": false, "density_g_cm3": 8.293, "optical_permittivity_zz": 3.89, "gap_ev": {"r2scan": 4.704, "hse06": 5.771, "dielectric_dependent_pbe0": 6.589, "dielectric_dependent_pbe0_with_vibrations": 6.241}, "cations": {"Ba": {"anions_around": 7.0, "median_bond_angstrom": 2.807}, "Hf": {"anions_around": 6.097, "median_bond_angstrom": 2.104}}, "largest_force_left_ev_angstrom": 0.027, "structure_from_learned_potential": {"lattice_angstrom": [[11.187, 0.0, 0.0], [0.0, 11.187, 0.0], [0.0, 0.0, 11.187]], "sites_fractional": [["O", 0.7183, 0.4158, 0.8258], ["Hf", 0.3361, 0.968, 0.714], ["Hf", 0.9313, 0.8819, 0.1672], ["O", 0.3065, 0.3341, 0.6076], ["O", 0.3666, 0.0966, 0.4432], ["O", 0.0433, 0.2969, 0.2143], ["O", 0.2663, 0.8444, 0.8314], ["Hf", 0.3933, 0.187, 0.2564], ["O", 0.4135, 0.8541, 0.5648], ["O", 0.4888, 0.6417, 0.2117], ["Hf", 0.0306, 0.9278, 0.5976], ["O", 0.5204, 0.3989, 0.6448], ["O", 0.1048, 0.6494, 0.8929], ["O", 0.5759, 0.7439, 0.997], ["O", 0.44, 0.2837, 0.1188], ["Hf", 0.1227, 0.4516, 0.2668], ["O", 0.5274, 0.0781, 0.2784], ["O", 0.8622, 0.2529, 0.384], ["Hf", 0.8164, 0.651, 0.6139], ["O", 0.9064, 0.5914, 0.7624], ["O", 0.3441, 0.599, 0.9808], ["Hf", 0.4949, 0.9622, 0.4037], ["O", 0.0302, 0.3894, 0.8969], ["O", 0.9067, 0.1761, 0.9015], ["Hf", 0.8924, 0.5769, 0.1535], ["O", 0.2124, 0.4912, 0.7697], ["O", 0.1423, 0.8345, 0.4729], ["O", 0.7107, 0.164, 0.7187], ["Hf", 0.6468, 0.7458, 0.1766], ["O", 0.5258, 0.1904, 0.9087], ["Hf", 0.8689, 0.0354, 0.8078], ["Hf", 0.0862, 0.6033, 0.7034], ["O", 0.0516, 0.0763, 0.4713], ["O", 0.2643, 0.4747, 0.1489], ["O", 0.4952, 0.8834, 0.7857], ["O", 0.8103, 0.6252, 0.9823], ["O", 0.4426, 0.637, 0.7659], ["Hf", 0.3572, 0.5026, 0.6574], ["O", 0.6486, 0.9933, 0.5041], ["O", 0.0749, 0.7788, 0.6961], ["O", 0.7532, 0.4903, 0.5501], ["Hf", 0.5792, 0.0737, 0.7949], ["Hf", 0.2851, 0.7276, 0.4582], ["O", 0.0703, 0.9204, 0.0292], ["O", 0.9541, 0.0997, 0.1398], ["Hf", 0.9795, 0.2637, 0.0412], ["Hf", 0.5327, 0.7401, 0.6457], ["O", 0.0552, 0.503, 0.0984], ["Hf", 0.4443, 0.246, 0.5415], ["Hf", 0.405, 0.7599, 0.9195], ["O", 0.3275, 0.8048, 0.0731], ["Hf", 0.7617, 0.8653, 0.4276], ["O", 0.2088, 0.0052, 0.6006], ["O", 0.3381, 0.8738, 0.3463], ["Hf", 0.0847, 0.8285, 0.8763], ["Hf", 0.3243, 0.6519, 0.1646], ["O", 0.1498, 0.1907, 0.0129], ["O", 0.4405, 0.6209, 0.5295], ["O", 0.6347, 0.249, 0.5124], ["O", 0.9484, 0.5102, 0.3124], ["Hf", 0.6981, 0.3497, 0.6617], ["Hf", 0.9322, 0.4094, 0.4714], ["O", 0.9011, 0.8526, 0.8639], ["Hf", 0.3564, 0.1978, 0.9738], ["O", 0.3068, 0.3572, 0.9201], ["Ba", 0.5397, 0.446, 0.9933], ["O", 0.7159, 0.5865, 0.2048], ["Hf", 0.2089, 0.9991, 0.4095], ["Hf", 0.8665, 0.4777, 0.8956], ["O", 0.4649, 0.0975, 0.6569], ["Ba", 0.134, 0.2351, 0.7341], ["Hf", 0.7406, 0.7851, 0.909], ["Hf", 0.7803, 0.138, 0.5103], ["O", 0.9779, 0.562, 0.5596], ["O", 0.8693, 0.2933, 0.6059], ["O", 0.6935, 0.7127, 0.7457], ["O", 0.8247, 0.7847, 0.2838], ["Hf", 0.9907, 0.1465, 0.3138], ["O", 0.0974, 0.3715, 0.4322], ["O", 0.8887, 0.805, 0.5447], ["Hf", 0.163, 0.0449, 0.1171], ["O", 0.8737, 0.0279, 0.6262], ["O", 0.0478, 0.995, 0.7717], ["O", 0.2025, 0.1381, 0.2801], ["O", 0.7077, 0.9655, 0.8605], ["Ba", 0.5814, 0.4962, 0.3802], ["O", 0.9885, 0.7247, 0.1318], ["O", 0.2235, 0.6099, 0.5815], ["O", 0.6692, 0.7238, 0.5205], ["O", 0.3375, 0.069, 0.1041], ["O", 0.0766, 0.9569, 0.2659], ["O", 0.6012, 0.8404, 0.3212], ["O", 0.843, 0.0226, 0.3712], ["Hf", 0.19, 0.4891, 0.9638], ["O", 0.7666, 0.8562, 0.0796], ["O", 0.3059, 0.0932, 0.8338], ["O", 0.8505, 0.3998, 0.0615], ["O", 0.4286, 0.3176, 0.3776], ["O", 0.2298, 0.6259, 0.321]]}, "structure_after_r2scan": {"lattice_angstrom": [[11.18, -0.169, -0.044], [-0.169, 10.868, 0.022], [-0.044, 0.022, 11.514]], "sites_fractional": [["O", 0.7127, 0.4095, 0.8204], ["Hf", 0.3369, 0.9718, 0.7114], ["Hf", 0.9367, 0.8714, 0.1624], ["O", 0.3049, 0.3309, 0.6082], ["O", 0.3729, 0.0947, 0.4448], ["O", 0.0411, 0.2896, 0.2206], ["O", 0.2669, 0.8429, 0.8269], ["Hf", 0.3981, 0.1923, 0.2569], ["O", 0.4111, 0.8572, 0.5662], ["O", 0.4869, 0.6435, 0.2052], ["Hf", 0.0321, 0.9323, 0.5994], ["O", 0.5212, 0.4037, 0.6386], ["O", 0.1017, 0.6501, 0.8927], ["O", 0.5778, 0.743, 0.9938], ["O", 0.4413, 0.2931, 0.1218], ["Hf", 0.1169, 0.456, 0.2652], ["O", 0.5303, 0.0812, 0.2804], ["O", 0.8639, 0.2528, 0.3881], ["Hf", 0.8177, 0.6548, 0.6162], ["O", 0.9035, 0.5829, 0.7596], ["O", 0.3433, 0.603, 0.9818], ["Hf", 0.4969, 0.9602, 0.401], ["O", 0.0285, 0.3864, 0.8942], ["O", 0.9085, 0.1723, 0.9083], ["Hf", 0.8829, 0.5573, 0.1452], ["O", 0.2126, 0.4903, 0.772], ["O", 0.1452, 0.8342, 0.4802], ["O", 0.7138, 0.1632, 0.7208], ["Hf", 0.6486, 0.7487, 0.1723], ["O", 0.5307, 0.1948, 0.9154], ["Hf", 0.8668, 0.039, 0.8053], ["Hf", 0.0846, 0.6014, 0.7071], ["O", 0.0531, 0.0741, 0.466], ["O", 0.2534, 0.483, 0.1442], ["O", 0.4961, 0.8879, 0.783], ["O", 0.809, 0.6166, 0.9748], ["O", 0.4446, 0.6383, 0.765], ["Hf", 0.3548, 0.5036, 0.6594], ["O", 0.6485, 0.9863, 0.5032], ["O", 0.0681, 0.7802, 0.6984], ["O", 0.754, 0.4942, 0.5458], ["Hf", 0.5795, 0.078, 0.8009], ["Hf", 0.2832, 0.7234, 0.4609], ["O", 0.0786, 0.9114, 0.0327], ["O", 0.9535, 0.0904, 0.142], ["Hf", 0.982, 0.2641, 0.0467], ["Hf", 0.5334, 0.745, 0.6467], ["O", 0.044, 0.4765, 0.0916], ["Hf", 0.4439, 0.2483, 0.5414], ["Hf", 0.4061, 0.7641, 0.9181], ["O", 0.3361, 0.8146, 0.0678], ["Hf", 0.7597, 0.8597, 0.4227], ["O", 0.2099, 0.0159, 0.602], ["O", 0.3371, 0.8703, 0.3477], ["Hf", 0.0862, 0.8348, 0.8741], ["Hf", 0.3234, 0.6604, 0.1629], ["O", 0.1506, 0.1925, 0.0204], ["O", 0.4369, 0.6222, 0.5315], ["O", 0.6339, 0.2458, 0.5162], ["O", 0.94, 0.5066, 0.3065], ["Hf", 0.6974, 0.3528, 0.6569], ["Hf", 0.9335, 0.4151, 0.4691], ["O", 0.9022, 0.8551, 0.8642], ["Hf", 0.362, 0.1993, 0.9778], ["O", 0.3049, 0.3574, 0.9223], ["Ba", 0.5536, 0.4567, 0.0012], ["O", 0.708, 0.5805, 0.19], ["Hf", 0.2108, 0.0005, 0.4125], ["Hf", 0.8633, 0.4669, 0.8899], ["O", 0.4676, 0.1053, 0.663], ["Ba", 0.1401, 0.2367, 0.7466], ["Hf", 0.7417, 0.782, 0.9077], ["Hf", 0.7807, 0.1382, 0.5133], ["O", 0.9785, 0.5676, 0.5624], ["O", 0.8688, 0.2976, 0.6035], ["O", 0.6959, 0.7174, 0.7434], ["O", 0.8188, 0.7848, 0.2782], ["Hf", 0.9828, 0.1383, 0.3145], ["O", 0.0983, 0.3852, 0.4281], ["O", 0.8893, 0.8079, 0.5379], ["Hf", 0.165, 0.0453, 0.1239], ["O", 0.8777, 0.0321, 0.627], ["O", 0.049, 0.0009, 0.7712], ["O", 0.2122, 0.1371, 0.2818], ["O", 0.7072, 0.9662, 0.8632], ["Ba", 0.5805, 0.5092, 0.3839], ["O", 0.9879, 0.7072, 0.1351], ["O", 0.2208, 0.6109, 0.588], ["O", 0.6672, 0.7222, 0.5231], ["O", 0.339, 0.0711, 0.1067], ["O", 0.0755, 0.9511, 0.2675], ["O", 0.5992, 0.8348, 0.3189], ["O", 0.838, 0.0231, 0.3757], ["Hf", 0.1876, 0.4886, 0.9635], ["O", 0.7737, 0.8522, 0.0747], ["O", 0.3125, 0.093, 0.8377], ["O", 0.8372, 0.3874, 0.0536], ["O", 0.4323, 0.3224, 0.3797], ["O", 0.2312, 0.6252, 0.3198]]}, "run_times": ["r²SCAN and HSE06 on the channel's crystal in our DFT code (8 atoms): 26 s on 16 vCPUs (Intel Xeon).", "melt, quench and vibrations of the glass with PET-MAD, 6 runs (99 atoms): 970 to 2,578 s each on 4 vCPUs (AMD EPYC, Intel Xeon).", "r²SCAN relaxation of the glass in our DFT code, 6 runs (99 atoms): 268 to 733 s each on 16 vCPUs (Intel Xeon).", "levels of the glass in our DFT code, once with HSE06 and twice with dielectric-dependent PBE0, 6 runs (99 atoms): 452 to 945 s each on 16 vCPUs (AMD EPYC, Intel Xeon).", "melt and quench of the insulator on the channel with PET-MAD, 10 runs (214 atoms): 519 to 1,431 s each on 16 vCPUs (AMD EPYC, Intel Xeon).", "r²SCAN relaxation of the stack in our DFT code, 10 runs (214 atoms): 172 to 521 s each on 16 vCPUs (AMD EPYC, Intel Xeon)."]}